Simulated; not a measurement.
{"formula": "Au5Sn2Sb2", "space_group": "C2/m", "property": "plasma frequency and Fermi velocity", "method": {"name": "r²SCAN+rVV10", "program": "The DFT code and BoltzTraP2 26.3.1", "known_error": "In our tests on 28 metals, its plasma frequencies missed the measured ones by 13% in the median and were mostly too high, most of all in the magnets Fe and FeSn, at 1.7 and 2.6 times the measured."}, "notes": ["BoltzTraP2 interpolated the bands from 1960 irreducible k-points. The sums over the Fermi surface are at 300 K, without spin–orbit coupling. The plasma frequency is Drude's, unscreened. All electrons are taken to have one mean free path λ, which isn't calculated. Correlations that make electrons heavier are left out."], "structure": {"cell": {"a": 14.663, "b": 4.444, "c": 8.874, "beta": 132.75}, "sites": [["Au", "2a", 0, 0, 0], ["Au", "4i", 0.1354, 0, 0.5381], ["Au", "4i", 0.364, 0, 0.9653], ["Sn", "4i", 0.3715, 0, 0.6537], ["Sb", "4i", 0.1161, 0, 0.8282]], "relaxed_in": "r²SCAN+rVV10", "starting_structure": "a calculated one from the Alexandria database"}, "values": {"plasma_frequency_eV": 4.71, "rms_fermi_velocity_1e5_m_per_s": 7.61, "resistivity_times_mean_free_path_1e-16_ohm_m2": 18.0, "lowest_plasma_frequency_eV": 3.66, "highest_plasma_frequency_eV": 5.2, "resistivity_times_mean_free_path_along_best_axis_1e-16_ohm_m2": 15.3, "resistivity_times_mean_free_path_along_worst_axis_1e-16_ohm_m2": 28.0}, "ground_state": {"method": "r²SCAN+rVV10", "program": "dft", "energy_above_hull_meV_per_atom": 116, "magnetic_order": "none"}, "notes_on_the_results": {"notes": ["The plasma frequency is 5.20 eV at 17° from [101], 5.12 along b and 3.66 at 20° from the normal to the ab plane, with a root mean square of 4.71. On their own k-mesh, these sums have 0.35 states per eV and atom at the Fermi level.", "The resistivity times λ is 28.0 × 10⁻¹⁶ Ω m² at 19° from the normal to the ab plane and 15.3 across that direction, with a harmonic mean of 18.0."]}, "run_times": {"this_property": ["r²SCAN+rVV10 single point with band energies, 8 runs (9 atoms, 225 k-points): from 12 s (bands at 119 k-points) to 30 s (bands at 980 k-points) on 16 vCPUs (AMD EPYC), summing to 2.7 min.", "BoltzTraP2, band interpolation and Boltzmann transport, 4 runs (9 atoms, 6 bands): from 7 s (119 irreducible k-points) to 25 s (1,960 irreducible k-points) on 4 vCPUs (AMD EPYC), summing to 50 s.", "Together these used 47 vCPU-minutes."]}}